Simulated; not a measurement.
{"formula": "CsLiBr2", "space_group": "P4/nmm", "property": "Seebeck coefficient against doping and temperature", "of": {"carriers": "holes"}, "method": {"name": "Boltzmann equation at a constant relaxation time, on HSE06's bands with spin–orbit coupling, as our own script fitted them to its levels and r²SCAN's", "program": "The DFT code and BoltzTraP2 26.3.1", "known_error": "In our only tests with gaps over 1 eV in r²SCAN, on three oxides and TiCoSb, whose gaps reach 2.2 eV, it fell short of all 14 measured coefficients, typically by a third. Our checks add no k-points between the lines that a note describes, so a value can occasionally be off by several times what they show, above all where many bands cross near an edge, as in a supercell."}, "notes": ["Each mass is that of one parabolic band with as many holes and the same conductivity or Seebeck coefficient.", "While one sign of carrier conducts, the coefficient depends on how the relaxation time changes with energy, and not on its length. The second set of values has scattering in proportion to the density of states, which in doped crystals missed measurements by more, nearly always falling short, and sometimes had the wrong sign.", "The highest power factor is sought among the dopings of 10¹⁷ to 10²¹ per cm³ that give the coefficient the carriers' own sign, and leave the Fermi level within 0.5 eV of the gap.", "Doping only moves the Fermi level in the static crystal's bands, which is crude at 10²¹ per cm³. Phonon drag and polarons are left out, and whether the crystal can be so doped or so heated isn't calculated.", "The remaining notes are on the crystal's structure and ground state.", "The gap of a halide in r²SCAN+rVV10 is typically 25 to 35% too narrow, by our tests."], "caution": "Some of these results are doubtful; see the notes after them.", "structure": {"origin_choice": 2, "cell": {"a": 5.135, "c": 9.798}, "sites": [["Cs", "2c", 0.25, 0.25, 0.2982], ["Li", "2c", 0.25, 0.25, 0.9157], ["Br", "2a", 0.75, 0.25, 0], ["Br", "2c", 0.25, 0.25, 0.6627]], "relaxed_in": "r²SCAN+rVV10", "starting_structure": "a calculated one from the Materials Project"}, "values": {"net_doping_per_cm3": [1e+18, 1e+19, 1e+20, 1e+21], "seebeck_coefficient_microvolt_per_K": {"300 K": [640, 442, 244, 73], "600 K": [708, 510, 312, 123], "900 K": [745, 546, 348, 153]}, "seebeck_coefficient_with_scattering_by_density_of_states_microvolt_per_K": {"300 K": [629, 430, 231, 43], "600 K": [680, 482, 283, 88], "900 K": [714, 515, 317, 120]}, "seebeck_coefficient_by_axis_microvolt_per_K": {"a": {"300 K": [640, 442, 244, 72], "600 K": [708, 509, 312, 123], "900 K": [744, 546, 348, 152]}, "c": {"300 K": [null, null, null, null], "600 K": [null, null, null, null], "900 K": [null, null, null, null]}}, "conductivity_over_relaxation_time_1e18_per_ohm_m_s": {"300 K": [0.031, 0.31, 3.1, 29], "600 K": [0.028, 0.28, 2.8, 26], "900 K": [0.025, 0.25, 2.4, 22]}, "conductivity_over_relaxation_time_by_axis_1e18_per_ohm_m_s": {"a": {"300 K": [0.046, 0.46, 4.6, 43], "600 K": [0.043, 0.43, 4.2, 38], "900 K": [0.037, 0.37, 3.7, 33]}, "c": {"300 K": [null, null, null, null], "600 K": [null, null, null, null], "900 K": [null, null, null, null]}}, "fermi_level_below_the_valence_band_top_eV": {"300 K": [-0.14, -0.08, -0.01, 0.1], "600 K": [-0.32, -0.2, -0.08, 0.08], "900 K": [-0.52, -0.34, -0.16, 0.05]}, "conductivity_mass_in_electron_masses": {"300 K": [0.91, 0.91, 0.91, 0.99], "600 K": [0.99, 0.99, 1.0, 1.1], "900 K": [1.1, 1.1, 1.2, 1.3]}, "seebeck_mass_in_electron_masses": {"300 K": [3.1, 3.1, 3.0, 2.5], "600 K": [2.6, 2.6, 2.6, 2.3], "900 K": [2.3, 2.3, 2.3, 2.1]}, "highest_power_factor_over_relaxation_time_1e10_W_per_m_K2_s": {"300 K": 21, "600 K": 43, "900 K": 53}, "doping_at_that_power_factor_per_cm3": {"300 K": 3e+20, "600 K": 5e+20, "900 K": 7e+20}, "seebeck_coefficient_at_that_power_factor_microvolt_per_K": {"300 K": 164, "600 K": 171, "900 K": 182}, "gap_of_these_bands_eV": 5.5}, "ground_state": {"method": "r²SCAN+rVV10", "program": "dft", "energy_above_hull_meV_per_atom": 1, "magnetic_order": "none"}, "notes_on_the_results": {"notes": ["The bands are r²SCAN's, corrected by a fit to HSE06's own levels at 54 k-points. Near the edges the fit misses a point that is left out of it by about 2 meV, on average.", "The bands have a gap of 5.50 eV, against a gap of 5.08 eV in r²SCAN with spin–orbit coupling.", "Within 0.3 eV of their top, the valence bands have maxima at M (one valley, shared by 2 bands), at Γ (one valley, 0.15 eV lower) and at Γ (one valley, 0.28 eV lower). Valleys with a barrier of under 15 meV between them count as one. Where two bands cross, the interpolation can make the crossing look like a valley.", "The sums count the calculated bands' states within 1.2 eV of the band edges, with BoltzTraP2's limit on the Fermi function's argument (fd._FD_XMAX) set to 60. For the second set, our script finds the mean squared velocity at each energy in bins of 0.005 meV, on up to eight randomly shifted k-meshes.", "BoltzTraP2 interpolated the bands from 329 k-points that symmetry leaves distinct, and misses further points near the edges by about 1 meV. The crystal's lattice planes lie up to 9.8 Å apart, so each k-point near a band edge was put on a line of 12 across the zone, at right angles to those planes. As a check, the sums were repeated with lines of half as many, and with a Fourier series that is smoother from one line to the next, each time with other random shifts. That changes the given tables of Seebeck coefficients and conductivities by 5% or less, with a coefficient's size taken as at least 86 μV/K and at most 500. Any that it changes by over 5%, or doesn't give, is null, as is an axis's coefficient wherever its conductivity is. So is any mass or power factor that rests on one, or itself changes by over 10%, or whose best doping isn't settled. The values along an axis are null wherever it conducts under 2% as well as the best, since the fit's errors of a few meV can exceed the bands' own dispersion along it.", "The values without an axis are for grains of all orientations side by side. It can conduct under 5% as well along c as it does at best, so the coefficient there is of little use."]}, "run_times": {"this_property": ["r²SCAN single point, 2 runs (8 atoms): 6 s (75 k-points) and 9 s (150 k-points) on 4 vCPUs (AMD EPYC).", "r²SCAN single point with band energies, 3 runs (8 atoms, 75 k-points): from 7 s (bands at 12 k-points) to 10 s (bands at 43 k-points) on 4 vCPUs (AMD EPYC), summing to 24 s.", "r²SCAN+SOC single point with band energies, 4 runs (8 atoms, 75 k-points): from 6 s (bands at 7 k-points) to 16 s (bands at 117 k-points) on 16 vCPUs (AMD EPYC), summing to 44 s.", "r²SCAN+SOC single point with band energies, 2 runs (8 atoms, 75 k-points): 12 s (bands at 6 k-points) and 13 s (bands at 4 k-points) on 4 vCPUs (AMD EPYC).", "Gaussian-process model of a hybrid's correction to the bands, 3 runs: 1 to 2 s each on 4 vCPUs (Intel Xeon), summing to 5 s.", "HSE06+SOC single point with band energies, 2 runs (8 atoms, 18 k-points, light settings): 52 s (bands at 20 k-points) and 70 s (bands at 28 k-points) on 16 vCPUs (AMD EPYC).", "r²SCAN+SOC single point with band energies (8 atoms, 75 k-points, bands at 128 k-points): 40 s on 16 vCPUs (Intel Xeon).", "BoltzTraP2, band interpolation and Boltzmann transport, 3 runs (8 atoms, 13 bands): from 18 s to 24 s (both of those: 329 irreducible k-points) on 4 vCPUs (AMD EPYC), summing to 63 s.", "BoltzTraP2, band interpolation and search for valleys (8 atoms, 13 bands, 207 irreducible k-points): 3 s on 4 vCPUs (AMD EPYC).", "Together these used 64 vCPU-minutes."]}}